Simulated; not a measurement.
{"formula": "YAs3O9", "space_group": "Cc", "property": "spontaneous polarisation and its reversal", "method": {"name": "r²SCAN, by the Berry phase along a path from a relaxed non-polar structure, at 0 K", "program": "The DFT code, with our own scripts for that structure, the path, the branch and the barrier", "known_error": "In our tests on 22 ferroelectric phases, the polarisation at 0 K was typically 28% from the one measured at finite temperature and usually too high, by half or more in all five with barriers under 5 meV per atom. At worst it was 6.6 times the measured one in SrBi₂Ta₂O₉ and 3.5 times in Sn₂P₂S₆, or 1.9 and 2.3 times other published values, which we took up only after seeing those misses. No measurement tests the barrier or the field."}, "notes": ["The polarisation is the change from the reference, a non-polar structure halfway to the reversed crystal, on the one branch that the Berry phase follows over 7 points of a path from there to the crystal, which are interpolated and not relaxed. It is the charge that this route carries, and one that moves other atoms, or turns whole molecules, can give another size or the opposite sign.", "The components add as vectors along the cell's oblique axes, and so aren't projections.", "The reference was relaxed with its symmetry held, and is given with its own axes, origin and order of sites.", "The reference is the top of the path. Another route could be easier.", "The ideal field comes from the path's steepest slope of the energy against the polarisation, with the whole crystal turning over at once. Real crystals switch at far lower fields, by moving the walls between domains, if they don't break down first.", "Of three far references that were found, DFT was given only the two that a learned potential, PET-OMat, chose after relaxing each itself. No value here is the potential's.", "References were sought only in the crystal's primitive cell. An antipolar order that needs a larger cell wasn't tried, and could lie far lower, even below the crystal.", "The remaining notes are on the crystal's structure and ground state.", "The gap in r²SCAN is typically 20 to 30% too narrow, by our tests."], "caution": "Some of these results are doubtful; see the notes after them.", "values": {"spontaneous_polarisation_μC_per_cm2": 2.0, "switching_barrier_upper_bound_meV_per_atom": 23.3, "polar_well_depth_upper_bound_meV_per_atom": 23.3, "ideal_switching_field_upper_bound_MV_per_cm": 178, "its_components_along_the_axes_μC_per_cm2": {"a": 1.4, "c": -0.8}, "quanta_between_branches_μC_per_cm2": {"a": 55.8, "c": 39.7}, "shifts_along_the_polarisation_Å": {"Y": 0.06, "As1": 0.04, "As2": -0.08, "As3": 0.08, "O1": 0.12, "O2": -0.05, "O3": -0.21, "O4": -0.14, "O5": 0.27, "O6": 0.18, "O7": -0.37, "O8": 0.08, "O9": 0.11}, "reference_band_gap_eV": 4.22, "reference_energy_above_the_crystal_meV_per_atom": 23.3, "reference_structure": {"space_group": "C2/c", "cell": {"a": 14.827, "b": 7.236, "c": 10.416, "beta": 126.24}, "sites": [["Y", "4c", 0.25, 0.25, 0], ["As", "4e", 0, 0.4407, 0.25], ["As", "8f", 0.1065, 0.0997, 0.1753], ["O", "4a", 0, 0, 0], ["O", "8f", 0.0346, 0.3031, 0.1493], ["O", "8f", 0.1092, 0.4446, 0.8917], ["O", "8f", 0.1348, 0.0219, 0.8277], ["O", "8f", 0.2098, 0.1521, 0.1655]]}}, "structure": {"cell": {"a": 14.724, "b": 6.96, "c": 10.48, "beta": 128.08}, "sites": [["Y", "4a", 0, 0.2298, 0], ["As", "4a", 0.1464, 0.4187, 0.8317], ["As", "4a", 0.2606, 0.0714, 0.7826], ["As", "4a", 0.3542, 0.3905, 0.6691], ["O", "4a", 0.0558, 0.3177, 0.8525], ["O", "4a", 0.0982, 0.4853, 0.1577], ["O", "4a", 0.1304, 0.0138, 0.6216], ["O", "4a", 0.2212, 0.4001, 0.4761], ["O", "4a", 0.2581, 0.2569, 0.8939], ["O", "4a", 0.3413, 0.1626, 0.7252], ["O", "4a", 0.3435, 0.0946, 0.4151], ["O", "4a", 0.3607, 0.4456, 0.287], ["O", "4a", 0.463, 0.3802, 0.6642]], "relaxed_in": "r²SCAN", "starting_structure": "a guess, made by putting other elements into another crystal's structure, and relaxing or resizing it with learned potentials"}, "ground_state": {"method": "r²SCAN", "program": "dft", "energy_above_hull_meV_per_atom": 46, "magnetic_order": "none"}, "notes_on_the_results": {"notes": ["The shifts of the crystal's sites run from the reference to the crystal, and are measured from the mean of the O atoms. The largest shift in any direction is 0.79 Å, of O.", "The path has a gap at every point that was calculated.", "The search went on to far references, which take a large shear, or a shift of over 1.2 Å for some atom or 0.56 Å as a root mean square, but any that DFT was given couldn't be relaxed, or changed too far as it relaxed."]}, "run_times": {"this_property": ["r²SCAN relaxation, 5 runs (26 atoms): from 5 s (30 k-points, 2 steps) to 93 s (36 k-points, 28 steps) on 16 vCPUs, summing to 2.6 min.", "r²SCAN single point, 3 runs (26 atoms): from 19 s (144 k-points) to 79 s (96 k-points) on 16 vCPUs (Intel Xeon), summing to 2.2 min.", "r²SCAN single point with band energies, 3 runs (26 atoms, 24 k-points): from 6 s (bands at 15 k-points) to 18 s (bands at 66 k-points) on 16 vCPUs, summing to 33 s.", "r²SCAN single point with Berry-phase polarisation, 7 runs (26 atoms, 4×4×4 k-mesh): 8 to 27 s each on 16 vCPUs, summing to 2.2 min.", "The learned potential PET-OMat, screening of polarisation-switching paths (26 atoms, 3 paths): 37 s on 4 vCPUs (AMD EPYC).", "Together these used 2.0 vCPU-hours."]}}